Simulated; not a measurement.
{"formula": "Yb4As3", "space_group": "I-43d", "property": "plasma frequency and Fermi velocity", "method": {"name": "r²SCAN+rVV10", "program": "The DFT code and BoltzTraP2 26.3.1", "known_error": "In our tests on 28 metals, its plasma frequencies missed the measured ones by 13% in the median and were mostly too high, most of all in the magnets Fe and FeSn, at 1.7 and 2.6 times the measured."}, "notes": ["r²SCAN+rVV10 puts ytterbium's filled 4f states too high, so the real crystal may be a semiconductor, with no Fermi surface.", "These are the figures of the magnetic order that is given, and can change much with that order.", "The remaining notes are on the crystal's structure and ground state.", "r²SCAN binds trivalent Yb too weakly, by about 0.6 eV for each Yb atom beyond its usual error, and divalent YbCl₂ by 0.4, in our tests against measurement."], "caution": "Some of these results are doubtful; see the notes after them.", "values": {"plasma_frequency_eV": null, "rms_fermi_velocity_1e5_m_per_s": null, "resistivity_times_mean_free_path_1e-16_ohm_m2": null, "spin_polarisation_of_current_percent": null}, "structure": {"cell": {"a": 8.698}, "sites": [["Yb", "16c", 0.0684, 0.0684, 0.0684], ["As", "12a", 0.375, 0, 0.25]], "relaxed_in": "r²SCAN+rVV10", "starting_structure": "a calculated one from the Materials Project"}, "ground_state": {"method": "r²SCAN+rVV10", "program": "dft", "energy_above_hull_meV_per_atom": 0, "magnetic_order": "ferromagnetic", "kind_of_order_is_decided_in_this_method": false}, "notes_on_the_results": {"notes": ["The sums over the Fermi surface are at 300 K, without spin–orbit coupling. The plasma frequency is Drude's, unscreened. All electrons are taken to have one mean free path λ, which isn't calculated. Correlations that make electrons heavier are left out. The figures below failed a check, so they are only a guide, and aren't given as values.", "The plasma frequency is 1.27 eV in all directions. The root-mean-square velocity is 0.77 × 10⁵ m/s.", "The resistivity times λ is 45.5 × 10⁻¹⁶ Ω m² in all directions.", "The mean plasma frequency is 0.47 eV for the majority spin and 1.18 eV for the minority spin, which add in squares. In these sums the two spins have 0.02 and 2.42 states per eV and atom, with root-mean-square velocities of 2.99 and 0.72 × 10⁵ m/s. With one relaxation time, the current's spin polarisation is 73%, in favour of the minority spin.", "These figures aren't settled: between the two densest k-meshes that gave a result, the plasma frequency differs by 12%.", "These figures fail our check of the slopes at some points, where the interpolated ones are about 85% too steep.", "The remaining notes are on the crystal's structure and ground state.", "The magnetic order is undecided, since the lowest states are too close to rank with confidence. DFT often gives a metal weak moments that the real one lacks, so this one's may not be real.", "r²SCAN puts ytterbium's filled 4f states too high, which often closes a gap, and then makes its magnetic order unreliable. In that functional the crystal's electrons nearly fill whole bands, so the real one may well be a semiconductor.", "Spin–orbit coupling takes the ground state's density of states at the Fermi level from 2.07 to 5.44 per eV per atom. So large a change may come from a sharp peak, and is then unreliable.", "Spin–orbit coupling takes the ground state's largest spin moment from 0.24 to 0.13 μB.", "Its moment on Yb probably comes from its 4f states lying too high, since divalent Yb has none."]}, "run_times": {"this_property": ["r²SCAN+rVV10 single point with band energies, with its SCF unconverged, 121 runs (14 atoms, 256 k-points, spin-polarised): from 5.5 min (bands at 284 k-points) to 9.8 min (bands at 160 k-points) on 16 vCPUs (AMD EPYC), summing to 15 h.", "r²SCAN+rVV10 single point with band energies, 121 runs (14 atoms, 256 k-points, spin-polarised): from 12 min (bands at 281 k-points) to 23 min (bands at 284 k-points) on 16 vCPUs (AMD EPYC), summing to 39 h.", "BoltzTraP2, band interpolation and Boltzmann transport, 7 runs (14 atoms): from 10 s (53 bands, 16 irreducible k-points) to 5.1 min (54 bands, 2,856 irreducible k-points) on 4 vCPUs (AMD EPYC), summing to 7.7 min.", "BoltzTraP2, band interpolation and Boltzmann transport (14 atoms, 54 bands, 7,843 irreducible k-points): 16 min on 32 vCPUs (Intel Xeon).", "Together these used 871 vCPU-hours."]}}